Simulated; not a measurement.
{"formula": "HfZrFeNi", "space_group": "F-43m", "property": "magnetocrystalline anisotropy and orbital moments", "method": {"name": "r²SCAN with spin–orbit coupling, by second variation with a local stand-in for r²SCAN's exchange–correlation kernel in the spins' response", "program": "dft", "known_error": "We haven't tested its orbital moments against measurements."}, "notes": ["Orbital moments are means over a site's atoms, within atomic spheres, in second variation, and positive where parallel to the atom's spin.", "The finest k-mesh has 512 points, with 48 empty bands and a smearing of 0.1 eV.", "The remaining notes are on the crystal's structure and ground state.", "r²SCAN puts the magnetic metals Cr, Fe and Co too low in energy beside many of their compounds, so one that has been made can seem unstable, most of all where that element is among its competing phases.", "r²SCAN can give a metal moments that are too large, or that the real one lacks, and can choose the wrong order."], "values": {"anisotropy_constant_MJ_per_m3": null, "spin_magnetisation_T": 0.23, "orbital_moments_μB": {"spins along a": {"Hf": -0.012, "Zr": -0.016, "Fe": 0.02, "Ni": 0.038}}}, "structure": {"cell": {"a": 6.369}, "sites": [["Hf", "4a", 0, 0, 0], ["Zr", "4b", 0.5, 0.5, 0.5], ["Fe", "4c", 0.25, 0.25, 0.25], ["Ni", "4d", 0.75, 0.75, 0.75]], "relaxed_in": "r²SCAN", "starting_structure": "a calculated one from the Alexandria database"}, "ground_state": {"method": "r²SCAN", "program": "dft", "energy_above_hull_meV_per_atom": 129, "magnetic_order": "ferromagnetic"}, "notes_on_the_results": {"notes": ["Spin–orbit coupling is added to the collinear state by second variation. In r²SCAN the spin moments within atomic spheres are Hf −0.20, Zr −0.22, Fe 1.67, Ni 0.45 μB.", "The crystal and its order are cubic, so to second order in the coupling no direction is favoured. The fourth-order constant that is left isn't calculated. In a metal it is usually some hundredths of a MJ/m³, but can be much more where an atom has a large orbital moment."]}, "run_times": {"this_property": ["r²SCAN single point with force-theorem magnetic anisotropy (4 atoms, 8×8×8 k-mesh, spin-polarised): 49 s on 4 vCPUs (Intel Xeon)."]}}